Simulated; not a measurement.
{"formula": "Rb3PbZn2F9", "space_group": "P-3m1", "property": "Bader charges", "method": {"name": "r²SCAN, with Bader's analysis of the density", "program": "our DFT code", "known_error": "In our tests on over 100 crystals, our DFT code's and VASP's mean charges of an element differed by 0.01 e in the median, and by about 0.3 e at most, in perchlorates, where our DFT code's match a calculation with all the electrons."}, "notes": ["A Bader charge is not an oxidation state: in a salt it's usually smaller, and in an alloy it also counts how the atoms share the space.", "Our own script averages the atoms' charges, and gives any maximum of the density on a bond between two like atoms of a non-metal or metalloid to those atoms.", "The values leave out spin–orbit coupling.", "The remaining notes are on the crystal's structure and ground state.", "Without spin–orbit coupling, the gap in r²SCAN of a halide of Tl or Pb is typically about 10% too narrow.", "With spin–orbit coupling a gap in r²SCAN is usually too narrow, so it needn't be nearer the real one than the gap without."], "values": {"mean_charges_e": {"Rb": 0.9, "Pb": 1.58, "Zn": 1.51, "F": -0.81}, "mean_basin_volumes_Å3": {"Rb": 24.3, "Pb": 20.1, "Zn": 8.6, "F": 14.7}}, "structure": {"cell": {"a": 6.051, "c": 7.641}, "sites": [["Rb", "1a", 0, 0, 0], ["Rb", "2d", "1/3", "2/3", 0.3127], ["Pb", "1b", 0, 0, 0.5], ["Zn", "2d", "1/3", "2/3", 0.852], ["F", "3e", 0.5, 0, 0], ["F", "6i", 0.1786, 0.8214, 0.6957]], "relaxed_in": "r²SCAN", "starting_structure": "a calculated one from the Alexandria database"}, "ground_state": {"method": "r²SCAN", "program": "our DFT code", "energy_above_hull_meV_per_atom": 22, "magnetic_order": "none"}, "run_times": {"this_property": ["Our DFT code, r²SCAN single point with Bader charges (15 atoms, 144 k-points): 26 s on 4 vCPUs (Intel Xeon)."]}}